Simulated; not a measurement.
{"formula": "SrGeSe2", "space_group": "Pmn2_1", "property": "orbital make-up of the electronic states", "method": {"name": "r²SCAN+rVV10, with Löwdin's projections of the states", "program": "our DFT code", "known_error": "In our tests on 61 crystals, our DFT code and VASP agreed within 0.05 eV on a centre and 1 point on a share nine times in ten, but another choice of orbitals often changes a share by 10 to 60% of itself, and typically moves a centre by 0.1 eV, or by 0.3 for an early metal's d and 0.7 for a metal's p."}, "notes": ["Our DFT code projects the states on free atoms' orbitals, made orthogonal by Löwdin's method, and our own script averages over energy, so counts and shares are approximate.", "A shell's centre is the mean energy of the middle 80% of its filled states, over all its element's atoms, and its marks are the means around their 10% and 90% points. Its count includes its share of the bonds, so a formally empty shell has one too.", "Energies are from the valence-band top, and states are counted down to −17 eV. A shell may have gaps between its marks, so its centre is a mean and needn't be a level. Weight in a distant band can pull a mark far out, and the centre too.", "The shares of the highest filled and the lowest empty state are means over any states that are degenerate with them. Those within 0.3 eV can differ, since a flatter band nearby can outweigh that state.", "The rest of the states lies in shells that aren't named, such as most elements' outer s, or in no orbital, as between the atoms. Most metals' empty p shells aren't projected on, so their neighbours' counts and shares take in part of that weight.", "The empty d shell of Sr is projected on for the shares, and not for the counts.", "The d shell of Sr is wide enough to take in part of the neighbours' states, so its weight in the filled states can be too high.", "These states are calculated without spin–orbit coupling, which would split Se 4p.", "The remaining notes are on the crystal's structure and ground state.", "The gap in r²SCAN+rVV10 is typically 20 to 30% too narrow, by our tests."], "values": {"filled_shells": {"Ge 4s": {"electrons_per_atom": 1.9, "centre_eV": -6.6, "lower_mark_eV": -9.8, "upper_mark_eV": -0.5}, "Ge 4p": {"electrons_per_atom": 1.9, "centre_eV": null, "lower_mark_eV": null, "upper_mark_eV": -1.1}, "Se 4p": {"electrons_per_atom": 4.9, "centre_eV": -2.0, "lower_mark_eV": -4.5, "upper_mark_eV": -0.6}}, "shares_within_0.3_eV_of_the_valence_band_top_percent": {"Se 4p": 63, "Ge 4s": 21, "Ge 4p": 8, "Sr 4d": 5, "the rest": 3}, "shares_within_0.3_eV_of_the_conduction_band_bottom_percent": {"Ge 4p": 77, "Se 4p": 7, "Sr 4d": 2, "Ge 4s": 1, "the rest": 13}, "shares_of_the_highest_filled_state_percent": {"Se 4p": 62, "Ge 4s": 27, "Sr 4d": 6, "Ge 4p": 2, "the rest": 3}, "shares_of_the_lowest_empty_state_percent": {"Ge 4p": 79, "Se 4p": 6, "Sr 4d": 2, "the rest": 13}}, "structure": {"cell": {"a": 4.151, "b": 11.959, "c": 4.4}, "sites": [["Sr", "2a", 0, 0.1334, 0], ["Ge", "2a", 0, 0.6182, -0.0122], ["Se", "2a", 0, 0.3912, 0.8638], ["Se", "2a", 0, 0.8696, 0.002]], "relaxed_in": "r²SCAN+rVV10", "starting_structure": "a calculated one from the Open Quantum Materials Database"}, "ground_state": {"method": "r²SCAN+rVV10", "program": "our DFT code", "energy_above_hull_meV_per_atom": 114, "magnetic_order": "none"}, "notes_on_the_results": {"notes": ["Part of Ge 4p lies far down, among the s bands, which pull its lower mark down to −10.8 eV, and can pull its centre too, which comes out at −3.42 eV, so neither is given as a value.", "The remaining notes are on the crystal's structure and ground state.", "Another structure of this formula, one from OQMD in space group Pmc2_1, lies 72 meV per atom below the crystal."]}, "run_times": {"this_property": ["Our DFT code, r²SCAN+rVV10 single point with density of states, 2 runs (8 atoms, 108 k-points, 910-point k-mesh for the density of states): 20 to 45 s each on 16 vCPUs.", "Of these, the runs added for the analysis of the shells (methods run: r²SCAN+rVV10) used 12 vCPU-minutes.", "Of these, the runs added for the analysis of the band edges (methods run: r²SCAN+rVV10) used 5.3 vCPU-minutes.", "A calculation may also rest on runs that weren't added for it."]}}